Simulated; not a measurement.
{"formula": "K2MnF5·H2O", "space_group": "P2_1/m", "property": "altermagnetism and spin splitting", "method": {"name": "r²SCAN+U (U = 1.7 eV on Mn)", "program": "dft", "known_error": "Its classing of a given order agreed with a second analysis for all 137 antiferromagnets in our tests, and r²SCAN overstated the largest splitting by 40% in the one metal that we set against photoemission (Yang et al., arXiv:2405.12575)."}, "notes": ["These values belong to the calculated collinear order, which may well not be the real one, and another order would have others.", "In the calculated order, spins are opposed in all of the Mn–Mn pairs at 4.13 Å and in none at 5.87 Å. The real crystal's pattern can be another.", "The splittings leave out spin–orbit coupling, and are between each band and the same band of the other spin at its k-point. Bands are paired in order of energy, which understates a splitting where they cross.", "A mean splitting is over a k-mesh with points where symmetry allows no splitting, which in our tests made it typically 5% too low, and can hide most of a small one.", "The remaining notes are on the crystal's structure and ground state.", "In our tests on five chlorides and bromides, the gap in r²SCAN with a U was up to 1.5 eV too narrow. We have tested no fluoride, whose gap may be several eV too narrow.", "r²SCAN+U can choose the wrong magnetic order, or give one to a crystal that really has none."], "caution": "Some of these results are doubtful; see the notes after them.", "values": {"is_altermagnet": true, "largest_spin_moment_within_a_sphere_μB": 3.27, "wave_type": "d", "mean_splitting_in_the_top_1_eV_of_filled_states_eV": 0.001, "mean_splitting_in_the_bottom_1_eV_of_empty_states_eV": 0.0, "largest_splitting_in_those_filled_states_eV": 0.002, "is_clearly_below_other_sorts_of_order": false, "best_other_order_less_best_altermagnet_meV_per_magnetic_atom": 0.0}, "structure": {"cell": {"a": 5.87, "b": 8.254, "c": 6.102, "beta": 96.93}, "sites": [["K", "2e", 0.0853, 0.25, 0.5269], ["K", "2e", 0.4993, 0.25, 0.1023], ["Mn", "2a", 0, 0, 0], ["O", "2e", 0.5661, 0.25, 0.5533], ["H", "4f", 0.3663, 0.6551, 0.3691], ["F", "2e", 0.946, 0.25, 1.0171], ["F", "4f", 0.2016, 0.0112, 0.2639], ["F", "4f", 0.2436, 0.0329, 0.8394]], "relaxed_in": "r²SCAN+U (U = 1.7 eV on Mn)", "starting_structure": "a measured one from the Crystallography Open Database"}, "ground_state": {"method": "r²SCAN+U", "program": "dft", "energy_above_hull_meV_per_atom": 0, "magnetic_order": "antiferromagnetic"}, "notes_on_the_results": {"notes": ["It is an altermagnet, of d-wave type. No translation or inversion takes one spin's atoms to the other's, but a twofold screw rotation does. So the two spins' bands are split, with a sign that changes across two surfaces through Γ. Of the orders that were searched, the best that isn't an altermagnet lies within 0.5 meV per Mn of it, which is too close to rank. That compares the best order of each sort on the structure and k-points of the search's rougher runs, and so leaves out what each gains by relaxing. An order that alternates from cell to cell is no altermagnet. For each of the 7 distinct ways to double the cell, the one that is most like this order was also run, with no atom moved from this order's own relaxed structure. The lowest of those, which alternates across the (001) planes, lies within 0.5 meV per Mn of it, which is too close to rank. The energy that is given for the best other order counts the lowest of the doubled cells too."]}, "run_times": {"this_property": ["r²SCAN+U single point, 8 runs (spin-polarised): from 13 s (22 atoms, 64 k-points) to 43 s (44 atoms, 32 k-points) on 16 vCPUs (AMD EPYC), summing to 3.4 min."]}}